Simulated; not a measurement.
{"formula": "NbAu", "space_group": "Cmme", "property": "relaxed structure and formation energy", "method": {"name": "r²SCAN", "program": "our DFT code", "known_error": "On alloys and other crystals with few anions or none in our tests, it missed measured formation enthalpies by 0.05 eV per atom and volumes by 1.5% on average. Its competing phases and elements may have used one too. Put on one zero, their energies agreed within 0.13 meV per atom in nine of ten, but about one magnetic run in fifty ended in another state."}, "notes": ["The values with spin–orbit coupling rest on a further run, with no atom moved. All the others leave it out. In our tests on six compounds, our DFT code and VASP differed by 0.01 eV per atom on average in the coupling's effect on the formation energy.", "The hull is built from a list of measured and predicted phases of these elements, in the same method. Most of those were relaxed by a learned potential and then loosely by DFT, which in a few left the potential's cell as it was.", "In our tests the cohesive energies of 22 transition metals missed by 0.4 eV per atom on average, and a compound carries its elements' errors in proportion.", "The states at the Fermi level are averaged over about 0.1 eV.", "The formation energy is relative to bcc Nb and fcc Au."], "values": {"formation_energy_eV_per_atom": -0.143, "energy_above_hull_meV_per_atom": 41, "cohesive_energy_eV_per_atom": 5.07, "band_gap_eV": 0.0, "states_at_fermi_level_per_eV_per_atom": 0.63, "unenhanced_sommerfeld_coefficient_mJ_per_K2_per_mol_of_atoms": 1.49, "density_g_per_cm3": 13.63, "volume_Å3_per_atom": 17.65, "magnetic_order": "none", "formation_energy_with_spin_orbit_eV_per_atom": -0.159, "band_gap_with_spin_orbit_eV": 0.0, "states_at_fermi_level_with_spin_orbit_per_eV_per_atom": 0.63, "dimensions_of_bonding": 3, "is_polar": false, "nearest_neighbours_Å": {"Au–Au": 2.83, "Nb–Nb": 2.83}, "neighbours": {"Nb": "8 Nb (4 at 2.83, 2 at 2.92 and 2 at 3.13 Å) and 4 Au (2 at 2.84 and 2 at 3.05 Å) [cuboctahedron]", "Au": "8 Au (4 at 2.83, 2 at 2.95 and 2 at 3.16 Å) and 4 Nb (2 at 2.84 and 2 at 3.05 Å) [cuboctahedron]"}, "lowest_mixture_of_other_formulas": [{"formula": "Nb3Au2", "space_group": "I4/mmm", "share_of_atoms": 0.625, "formation_energy_eV_per_atom": -0.193, "structure_is_from": "the Materials Project"}, {"formula": "NbAu2", "space_group": "P6/mmm", "share_of_atoms": 0.375, "formation_energy_eV_per_atom": -0.168, "structure_is_from": "the Materials Project"}], "energy_above_that_mixture_meV_per_atom": 41}, "structure": {"cell": {"a": 3.684, "b": 4.31, "c": 8.896}, "sites": [["Nb", "4g", 0, 0.25, 0.1273], ["Au", "4g", 0, 0.25, 0.6296]], "relaxed_in": "r²SCAN", "before_relaxation": {"source": "a calculated one from the Alexandria database", "space_group": "Cmme", "cell": {"a": 3.845, "b": 4.207, "c": 8.917}, "sites": [["Nb", "4g", 0, 0.25, 0.1278], ["Au", "4g", 0, 0.25, 0.6298]]}}, "notes_on_the_results": {"notes": ["DFT reaches this structure both by itself and after a learned potential has taken the relaxation's first steps. No distortion of lower symmetry was looked for, except any that an order of spins or orbitals brings, so the crystal may be unstable against one.", "Another structure of this formula, one built by analogy with a form of TaAu, in space group P4/mmm, lies 10 meV per atom above the crystal.", "The relaxed crystal is itself among the listed phases, one from Alexandria.", "No lower state came from starting with parallel or opposed spins."]}, "run_times": {"relaxation_and_ground_state": ["The learned potential PET-MAD, first guess at the structure, which DFT may not use (4 atoms): 13 s on 4 vCPUs (AMD EPYC).", "Our DFT code, r²SCAN single point, 13 runs: from 4 s (4 atoms, 512 k-points, light settings) to 26 s (8 atoms, 216 k-points, spin-polarised, light settings) on 4 vCPUs, summing to 2.4 min.", "Our DFT code, r²SCAN relaxation, 2 runs (4 atoms): 9 s (484 k-points, 6 steps) and 12 s (3,240 k-points, 7 steps) on 16 vCPUs (AMD EPYC).", "Our DFT code, r²SCAN relaxation (4 atoms, 196 k-points, 6 steps): 5 s on 4 vCPUs (AMD EPYC).", "Our DFT code, r²SCAN single point with band energies (4 atoms, 726 k-points, bands at 522 k-points): 9 s on 4 vCPUs (AMD EPYC).", "Our DFT code, r²SCAN single point with density of states (4 atoms, 2,000 k-points): 10 s on 4 vCPUs (AMD EPYC).", "Our DFT code, r²SCAN+SOC single point with density of states (4 atoms, 2,000 k-points): 3 s on one H100 GPU.", "Together these used 18 vCPU-minutes and 3 s of an H100."]}}